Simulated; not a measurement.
{"formula": "SrEuH2Cl2", "space_group": "P4mm", "property": "effective masses", "method": {"name": "r²SCAN without spin–orbit coupling or phonons, as the bare bands' conductivity masses, averaged over each edge's carriers at 300 K", "program": "The DFT code and BoltzTraP2 26.3.1", "known_error": "We have no test on magnets or on bands as narrow as its holes', whose masses depend strongly on the functional, and whose real carriers often hop as small polarons."}, "notes": ["A carrier's mass is the harmonic mean over directions.", "The distance to the next band is the least at one k-point, among the states within 0.1 eV of the edge.", "A density-of-states mass is that of one band with both spins which would hold as many carriers.", "Spin–orbit coupling on its heavy atoms can change the masses markedly.", "The moments are held in their order, which a real crystal may have lost at 300 K. Another order, even of nearly the same energy, can halve or double a heavy mass.", "Values are capped at 50 mₑ. A heavier mass is only rough, and the interpolation's noise can make it far too light.", "r²SCAN puts europium's filled 4f states too high, so the holes here may be theirs where a real crystal's aren't.", "The remaining notes are on the crystal's structure and ground state.", "r²SCAN can make the volume of a compound of divalent Eu 5% too small.", "r²SCAN puts europium's filled 4f states too high, so the real gap may be much wider than r²SCAN's.", "r²SCAN can choose the wrong magnetic order, or give one to a crystal that really has none."], "caution": "Some of these results are doubtful; see the notes after them.", "values": {"electron_mass_mₑ": 0.62, "electron_masses_by_direction_mₑ": {"in the ab plane": 0.52, "along c": 0.94}, "electron_density_of_states_mass_mₑ": 0.4, "effective_density_of_conduction_states_at_300_K_per_cm3": 6.3e+18, "conduction_bottom_at": "Z", "distance_to_the_next_conduction_band_of_its_spin_eV": 0.93, "distance_to_the_conduction_bottom_of_the_other_spin_eV": 0.19, "hole_mass_mₑ": "over 50", "hole_masses_by_direction_mₑ": {"in the ab plane": "over 50", "along c": "over 50"}, "hole_density_of_states_mass_mₑ": 45, "effective_density_of_valence_states_at_300_K_per_cm3": 7.6e+21, "valence_top_at": "X", "distance_to_the_next_valence_band_of_its_spin_eV": 0.0, "distance_to_the_valence_top_of_the_other_spin_eV": "over 3"}, "structure": {"cell": {"a": 4.058, "c": 6.959}, "sites": [["Sr", "1a", 0, 0, 0], ["Eu", "1b", 0.5, 0.5, 0.4037], ["H", "2c", 0.5, 0, 0.2059], ["Cl", "1a", 0, 0, 0.5512], ["Cl", "1b", 0.5, 0.5, 0.8492]], "relaxed_in": "r²SCAN", "starting_structure": "a calculated one from the Open Quantum Materials Database"}, "ground_state": {"method": "r²SCAN", "program": "dft", "energy_above_hull_meV_per_atom": 2, "magnetic_order": "ferromagnetic", "kind_of_order_is_decided_in_this_method": false}, "notes_on_the_results": {"notes": ["Holes, whose edge lies at X: 99 mₑ in the ab plane and 220 along c, with a harmonic mean of 120. Their density-of-states mass, that of one band with both spins which would hold as many carriers as all their valleys do, is 45.1 mₑ. At the edge's own wavevector, the next band of its spin lies 0.04 eV lower. Among the states within 0.1 eV of the edge, that vertical distance falls to zero. The other spin's edge lies about 3.51 eV lower.", "The gap of these bands, 0.79 eV, is well under HSE06's, 2.66, so their edges may be other states than the real ones, or have other shapes.", "The remaining notes are on the crystal's structure and ground state.", "The magnetic order is undecided, since the lowest states are too close to rank with confidence.", "The gap depends on the order: in r²SCAN and on the same k-points, another state, with opposed spins and no net moment, has a gap that is 0.07 eV wider."]}, "run_times": {"this_property": ["r²SCAN single point with band energies, 3 runs (6 atoms, 392 k-points, spin-polarised): from 11 s (bands at 56 k-points) to 13 s (bands at 58 k-points) on 4 vCPUs (AMD EPYC), summing to 37 s.", "r²SCAN single point with band energies, 2 runs (6 atoms, 392 k-points, bands at 320 k-points, spin-polarised): 8 to 11 s each on 16 vCPUs (AMD EPYC).", "BoltzTraP2, band interpolation and Boltzmann transport (6 atoms, 9 bands, 163 irreducible k-points): 7 s on 4 vCPUs (Intel Xeon).", "Together these used 8.0 vCPU-minutes."]}}